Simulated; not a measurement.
{"formula": "BaNi(PO4)2", "space_group": "C2/m", "property": "quasiparticle band gap", "method": {"name": "G₀W₀ from r²SCAN with the DFT code's correction for the incomplete basis, without phonons or spin–orbit coupling, but for the values that name the coupling", "program": "The DFT code, with the basis correction from", "known_error": "In our tests on 9 compounds of Fe, Co or Ni, G₀W₀ from r²SCAN with the basis correction and the self-energy's diagonal alone missed 9 measured band gaps by 0.3 eV on average (by 35% in the median) and by 0.4 at worst, and was too wide in 8 and too narrow in 1. Spin–orbit coupling was included in 7 of those tests."}, "notes": ["If the gap lies between d levels of Ni, it is among the least sure in GW, and can change by over 0.5 eV with the functional that GW starts from.", "For the gap with spin–orbit coupling, each band edge is moved as the coupling moves it in r²SCAN.", "Excitons absorb light below this gap: by some tens of meV in a covalent semiconductor, by up to several tenths of an eV in an oxide, and by 1 to 4 eV where molecular ions or separate groups, such as NO₂⁻ or VO₄³⁻, hold them.", "Coordinates of k are in the reciprocal axes of the conventional cell."], "structure": {"cell": {"a": 7.827, "b": 5.102, "c": 7.645, "beta": 95.51}, "sites": [["Ba", "2a", 0, 0, 0], ["Ni", "2c", 0, 0, 0.5], ["P", "4i", 0.3724, 0, 0.688], ["O", "4i", 0.2349, 0, 0.5337], ["O", "4i", 0.3196, 0, 0.874], ["O", "8j", 0.0106, 0.2527, 0.3233]], "relaxed_in": "r²SCAN+U (U = 2.4 eV on Ni)", "starting_structure": "a calculated one from the Alexandria database"}, "values": {"band_gap_eV": 2.06, "gap_type": "indirect", "valence_top_at": "zone-boundary point k = (1, 0, −0.5)", "conduction_bottom_at": "zone-boundary point k = (0.5, 0.5, 0)", "least_direct_gap_eV": 2.38, "least_direct_gap_at": "zone-boundary point k = (0, 0, 0.5)", "numerical_error_eV": 0.25, "quasiparticle_weight_at_valence_top": 0.68, "quasiparticle_weight_at_conduction_bottom": 0.67, "gap_between_the_same_states_in_r²SCAN_eV": 0.85, "gap_between_the_same_states_with_bare_exchange_eV": null, "band_gap_with_spin_orbit_eV": 2.06, "least_direct_gap_with_spin_orbit_eV": 2.38}, "ground_state": {"method": "r²SCAN+U", "program": "dft", "energy_above_hull_meV_per_atom": 127, "band_gap_eV": 0.99, "magnetic_order": "none", "kind_of_order_is_decided_in_this_method": false}, "notes_on_the_results": {"notes": ["G₀W₀ starts from r²SCAN without the U, whose gap on this structure is 0.85 eV.", "In r²SCAN+U the valence-band top is at the zone-boundary point k = (1, 0, 0), where G₀W₀'s band is too near its own top to tell which is higher.", "On 75 k-points, with the screening and the empty bands cut off at 100 eV, G₀W₀'s gap is an unconverged 2.29 eV between the final edge states. Extrapolating the mesh, from 48 and 75 points, changes that by −0.03 eV. The DFT code's own correction for the incomplete basis, taken from two further runs on that finer mesh, one without it and one with it and with the program's own choice of bands and screening cutoff, changes it by −0.19 eV. An edge lies between the mesh's points, where the correction is interpolated. The numerical error is about ±0.25 eV, mostly from the basis. The basis's share of that error isn't measured for this crystal, but is taken as 40% of the correction, and at least 0.25 eV.", "An edge lies at a k-point that only the coarser mesh has, so the gap with bare exchange isn't given.", "G₀W₀ more than doubles r²SCAN's gap, so it depends more than usual on that start. In our tests on 14 such crystals (with an extrapolated basis), a start from HSE06 gave 0.1 to 1.3 eV more, with a median of 0.45.", "The compact d levels of Ni converge very slowly with the basis in GW, so where they form a band edge, the gap rests on the DFT code's correction for that basis, and may be off by a few tenths of an eV.", "Spin–orbit coupling changes r²SCAN's gap by under 0.02 eV.", "As is usual, this G₀W₀ takes only the self-energy's diagonal, and linearises the quasiparticle equation. The weights Z are from the runs without the basis correction.", "The DFT code gives the quasiparticle levels and their correction for the basis, and our own scripts extrapolate them in k-points and interpolate them onto a denser mesh of k-points."]}, "run_times": {"this_property": ["G₀W₀@r²SCAN quasiparticle energies with their ground state, 2 runs (12 atoms, 388 bands, 100 eV screening cutoff): 15 s (48 k-points) and 25 s (75 k-points) on 16 vCPUs (Intel Xeon).", "r²SCAN+U single point with band energies (12 atoms, 256 k-points, bands at 35 k-points): 8 s on 16 vCPUs (Intel Xeon).", "r²SCAN+U single point with band energies (12 atoms, 256 k-points, bands at 1 k-point): 24 s on 4 vCPUs (Intel Xeon).", "G₀W₀@r²SCAN quasiparticle energies without the basis correction, with their ground state (12 atoms, 75 k-points, 388 bands, 100 eV screening cutoff): 27 s on 16 vCPUs (Intel Xeon).", "G₀W₀@r²SCAN quasiparticle energies with the basis correction, with their ground state (12 atoms, 75 k-points, 249 bands, 100 eV screening cutoff): 31 s on 16 vCPUs (Intel Xeon).", "r²SCAN single point, 2 runs (12 atoms): 6 s (64 k-points) and 13 s (256 k-points) on 4 vCPUs (AMD EPYC).", "r²SCAN single point with band energies (12 atoms, 144 k-points, bands at 229 k-points): 13 s on 16 vCPUs (AMD EPYC).", "r²SCAN single point with band energies (12 atoms, 144 k-points, bands at 63 k-points): 27 s on 4 vCPUs (AMD EPYC).", "r²SCAN+SOC single point with band energies (12 atoms, 108 k-points, with a search for the band edges over many further k-points): 23 s on 16 vCPUs (Intel Xeon).", "Together these used 43 vCPU-minutes."]}}